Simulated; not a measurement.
{"formula": "LiCe2NiS5", "space_group": "Cmc2_1", "property": "orbital make-up of the electronic states", "method": {"name": "r²SCAN, with Löwdin's projections of the states", "program": "our DFT code", "known_error": "In our tests on 61 crystals, our DFT code and VASP agreed within 0.05 eV on a centre and 1 point on a share nine times in ten, but another choice of orbitals often changes a share by 10 to 60% of itself, and typically moves a centre by 0.1 eV, or by 0.3 for an early metal's d and 0.7 for a metal's p."}, "notes": ["Our DFT code projects the states on free atoms' orbitals, made orthogonal by Löwdin's method, and our own script averages over energy, so counts and shares are approximate.", "A shell's centre is the mean energy of the middle 80% of its filled states, over all its element's atoms, and its marks are the means around their 10% and 90% points. Its count includes its share of the bonds, so a formally empty shell has one too.", "Energies are from the Fermi level, and states are counted down to −12 eV, or −17 for Ce 5d and S 3p. A shell may have gaps between its marks, so its centre is a mean and needn't be a level. Weight in a distant band can pull a mark far out, and the centre too.", "Densities of states are of both spins, and are converged to about 5%, except beside narrow peaks and in dips. Those at the Fermi level are averaged over about 0.1 eV, so beside a steep edge they take in its tail.", "The rest of the states lies in shells that aren't named, such as most elements' outer s, or in no orbital, as between the atoms. Most metals' empty p shells aren't projected on, so their neighbours' counts and shares take in part of that weight.", "The d shell of Ce is wide enough to take in part of the neighbours' states, so its weight in the filled states and at the Fermi level can be too high.", "These states are calculated without spin–orbit coupling, which would split Ce 4f.", "The remaining notes are on the crystal's structure and ground state.", "r²SCAN leaves the 4f electron of trivalent Ce at the Fermi level, which can make an insulator a metal. A partly filled 4f shell has several states in r²SCAN, and a calculation can end in one that is up to 0.1 eV per atom above the lowest.", "Without a U, r²SCAN can turn an insulating sulfide or selenide with moments into a metal, as r²SCAN did GaV₄S₈ in our tests, though most such metals had no gap in HSE06 either.", "r²SCAN can give a metal moments that are too large, or that the real one lacks, and can choose the wrong order."], "caution": "The crystal's structure or ground state is in some doubt; see the notes after the results.", "structure": {"cell": {"a": 3.959, "b": 16.062, "c": 11.211}, "sites": [["Li", "4a", 0, 0.1916, 0], ["Ce", "4a", 0, 0.1292, 0.3052], ["Ce", "4a", 0, 0.124, 0.6707], ["Ni", "4a", 0, 0.4448, 0.4137], ["S", "4a", 0, 0.0254, 0.9873], ["S", "4a", 0, 0.3022, 0.6552], ["S", "4a", 0, 0.3154, 0.3324], ["S", "4a", 0, 0.3448, 0.9888], ["S", "4a", 0, 0.4963, 0.7336]], "relaxed_in": "r²SCAN", "starting_structure": "a calculated one from the Alexandria database"}, "values": {"filled_shells": {"Ce 5d": {"electrons_per_atom": 1.9, "centre_eV": null, "lower_mark_eV": null, "upper_mark_eV": -1.6}, "Ce 4f": {"electrons_per_atom": 1.1, "centre_eV": -0.71, "lower_mark_eV": -2.6, "upper_mark_eV": 0.0}, "Ni 3d": {"electrons_per_atom": 8.4, "centre_eV": -2.77, "lower_mark_eV": -4.6, "upper_mark_eV": -0.9}, "S 3p": {"electrons_per_atom": 4.7, "centre_eV": -2.82, "lower_mark_eV": -4.7, "upper_mark_eV": -1.0}}, "states_at_the_fermi_level_per_eV_per_atom": 0.77, "mean_states_per_eV_per_atom_in_ranges_from_the_fermi_level": {"−1.5 to 0 eV": 0.6, "−0.3 to 0 eV": 0.65, "0 to 0.3 eV": 0.37, "0 to 1.5 eV": 1.84}, "shares_at_the_fermi_level_percent": {"Ce 4f": 83, "S 3p": 10, "Ni 3d": 5, "Ce 5d": 1, "the rest": 1}, "states_at_the_fermi_level_per_eV_per_atom_of_its_element": {"Ce 5d": 0.044, "Ce 4f": 2.85, "Ni 3d": 0.37, "S 3p": 0.13}}, "ground_state": {"method": "r²SCAN", "program": "our DFT code", "energy_above_hull_meV_per_atom": 58, "magnetic_order": "antiferromagnetic"}, "notes_on_the_results": {"notes": ["Part of Ce 5d lies far down, among the s bands, which pull its lower mark down to −12.3 eV, and can pull its centre too, which comes out at −4.18 eV, so neither is given as a value.", "Within 1.5 eV of the Fermi level the density of states, per eV and atom and averaged over about 0.1 eV, is highest (4.17) at +1.30 eV. Within 1.5 eV of the Fermi level it is lowest (0.020) at +0.30 eV.", "The remaining notes are on the crystal's structure and ground state.", "In its magnetic order, a distortion shifts atoms by up to 0.01 Å, which is averaged out in the structure that is given."]}, "run_times": {"this_property": ["Our DFT code, r²SCAN single point with density of states, with its SCF unconverged (36 atoms, 100 k-points, 432-point k-mesh for the density of states, spin-polarised): 12 min on 16 vCPUs (Intel Xeon).", "Our DFT code, r²SCAN single point with density of states (36 atoms, 100 k-points, 432-point k-mesh for the density of states, spin-polarised): 28 min on 32 vCPUs (Intel Xeon).", "Together these used 18 vCPU-hours."]}}